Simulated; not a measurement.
{"formula": "C10H10N8Ni", "space_group": "P-1", "property": "magnetic ground state among collinear orders", "method": {"name": "r²SCAN+rVV10", "program": "dft", "known_error": "On insulators without a U in our tests, it told rightly whether a magnet has a net moment or is an antiferromagnet in 124 of 135, missed measured ordered moments by 0.4 μB on average, and gave an order to 9 of 22 that really have none. Its competing phases and elements may have used one too. Put on one zero, their energies agreed within 0.13 meV per atom in nine of ten, but about one magnetic run in fifty ended in another state."}, "notes": ["The moments are spins alone, and a site's is that within a sphere whose radius is about 0.4 of its atom's shortest bond.", "A label such as N2 counts that element's sites, in the structure's order.", "r²SCAN makes azides too stable beside N₂. So an azide can seem stable though the real one would release energy by giving off N₂.", "Without a U, the gap in r²SCAN+rVV10 of a compound with moments on an open d shell can be several times too narrow."], "caution": "Some of these results are doubtful; see the notes after them.", "values": {"magnetic_order": "antiferromagnetic", "kind_of_order_is_decided_in_this_method": true, "net_moment_μB_per_formula_unit": 0.0, "site_moments_μB": {"Ni": [1.54, -1.54], "N2": [0.04, -0.04], "N4": [0.04, -0.04], "N6": [0.05, -0.05]}, "list_of_orders": [{"order": "the ground state's order (spins opposed in none of the Ni–Ni pairs at 3.16 Å, all at 4.89 Å, all at 7.72 Å and all at 8.86 Å)", "energy_meV_per_magnetic_atom": -12.0}, {"order": "spins opposed in none of the Ni–Ni pairs at 3.16 Å, all at 4.89 Å, all at 7.72 Å and none at 8.86 Å", "energy_meV_per_magnetic_atom": -12.0}, {"order": "spins opposed in none of the Ni–Ni pairs at 3.16 Å, all at 4.89 Å, none at 7.72 Å and all at 8.86 Å", "energy_meV_per_magnetic_atom": -12.0}, {"order": "spins opposed in none of the Ni–Ni pairs at 3.16 Å, all at 4.89 Å, none at 7.72 Å and none at 8.86 Å", "energy_meV_per_magnetic_atom": -12.0}, {"order": "parallel spins", "energy_meV_per_magnetic_atom": 0}, {"order": "spins opposed in all of the Ni–Ni pairs at 3.16 Å, all at 4.89 Å, none at 7.72 Å and none at 8.86 Å", "energy_meV_per_magnetic_atom": 1.8}]}, "structure": {"cell": {"a": 7.963, "b": 8.867, "c": 10.142, "alpha": 83.84, "beta": 66.42, "gamma": 65.16}, "sites": [["Ni", "2i", 0.1994, 0.0194, 0.4759], ["C", "2i", 0.0787, 0.4448, 0.2254], ["C", "2i", 0.0875, 0.3361, 0.3337], ["C", "2i", 0.1686, 0.3795, 0.0835], ["C", "2i", 0.1957, 0.9397, 0.7744], ["C", "2i", 0.2519, 0.8445, 0.8794], ["C", "2i", 0.2607, 0.2077, 0.0556], ["C", "2i", 0.2649, 0.1079, 0.1704], ["C", "2i", 0.3277, 0.7068, 0.6237], ["C", "2i", 0.3532, 0.6728, 0.8526], ["C", "2i", 0.3878, 0.6027, 0.7232], ["N", "2i", 0.1097, 0.8594, 0.4115], ["N", "2i", 0.181, 0.1703, 0.3072], ["N", "2i", 0.1945, 0.7846, 0.2957], ["N", "2i", 0.2363, 0.8732, 0.6467], ["N", "2i", 0.2578, 0.1928, 0.5549], ["N", "2i", 0.279, 0.7113, 0.1842], ["N", "2i", 0.3803, 0.1588, 0.6027], ["N", "2i", 0.5001, 0.872, 0.3469], ["H", "2i", 0.0035, 0.5777, 0.2535], ["H", "2i", 0.0189, 0.381, 0.4461], ["H", "2i", 0.1168, 0.0742, 0.7912], ["H", "2i", 0.1672, 0.4607, -0.0042], ["H", "2i", 0.2178, 0.9036, 0.9804], ["H", "2i", 0.33, 0.152, 0.9463], ["H", "2i", 0.3387, -0.0265, 0.1532], ["H", "2i", 0.3522, 0.6585, 0.5208], ["H", "2i", 0.4029, 0.5958, 0.9313], ["H", "2i", 0.4603, 0.4688, 0.7003]], "relaxed_in": "r²SCAN+rVV10", "starting_structure": "a measured one from the Crystallography Open Database"}, "ground_state": {"method": "r²SCAN+rVV10", "program": "dft", "energy_above_hull_meV_per_atom": 283}, "notes_on_the_results": {"notes": ["By their coarse meshes of k-points, the list's energies can be several meV off.", "Its volume ends 9% smaller and its cell's b ends 6% shorter than in the measured structure from which it began. The calculation leaves out thermal and zero-point expansion.", "Spins are parallel out to 3.18 Å, and opposed in all of the Ni–Ni pairs at 4.87 Å. The spins form (110) layers 2.9 to 3.7 Å apart, two up and two down.", "This is the lowest state found from 17 collinear starts. The list's distances and energies, per Ni, are from rougher runs with fewer k-points, on the structure relaxed from parallel spins. With the two compared states relaxed and with the full k-points, this state lies 15.7 meV per Ni below parallel spins. The list leaves out further states, from −0.1 up."]}}